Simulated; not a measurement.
{"formula": "Cs2Rb3AgCl6", "space_group": "C2/m", "property": "orbital make-up of the electronic states", "method": {"name": "r²SCAN+rVV10, with Löwdin's projections of the states", "program": "our DFT code", "known_error": "In our tests on 61 crystals, our DFT code and VASP agreed within 0.05 eV on a centre and 1 point on a share nine times in ten, but another choice of orbitals often changes a share by 10 to 60% of itself, and typically moves a centre by 0.1 eV, or by 0.3 for an early metal's d and 0.7 for a metal's p."}, "notes": ["Our DFT code projects the states on free atoms' orbitals, made orthogonal by Löwdin's method, and our own script averages over energy, so counts and shares are approximate.", "A shell's centre is the mean energy of the middle 80% of its filled states, over all its element's atoms, and its marks are the means around their 10% and 90% points. Its count includes its share of the bonds, so a formally empty shell has one too.", "Energies are from the valence-band top, and states are counted down to −12 eV, or −17 for Cs 5p, Rb 4p and Cl 3p. A shell may have gaps between its marks, so its centre is a mean and needn't be a level. Weight in a distant band can pull a mark far out, and the centre too.", "The shares of the highest filled and the lowest empty state are means over any states that are degenerate with them. Those within 0.3 eV can differ, since a flatter band nearby can outweigh that state.", "The empty d shell of Cs isn't projected on, so the other atoms' shares take in part of that weight.", "These states are calculated without spin–orbit coupling, which would split Cs 5p and Rb 4p.", "The remaining notes are on the crystal's structure and ground state.", "r²SCAN+rVV10 puts Cu's and Ag's filled d levels too high, so such a compound's gap is typically 1 to 2 eV too narrow, and can close."], "caution": "Some of these results are doubtful; see the notes after them.", "values": {"filled_shells": {"Cs 5p": {"electrons_per_atom": 6.0, "centre_eV": -6.92, "lower_mark_eV": -7.0, "upper_mark_eV": -6.6}, "Rb 4p": {"electrons_per_atom": 6.0, "centre_eV": -9.45, "lower_mark_eV": -9.7, "upper_mark_eV": -9.3}, "Ag 4d": {"electrons_per_atom": 9.9, "centre_eV": -1.49, "lower_mark_eV": -2.7, "upper_mark_eV": -0.4}, "Cl 3p": {"electrons_per_atom": 5.8, "centre_eV": -1.59, "lower_mark_eV": -2.5, "upper_mark_eV": -1.0}}, "shares_within_0.3_eV_of_the_valence_band_top_percent": {"Ag 4d": 48, "Cl 3p": 45, "the rest": 6}, "shares_within_0.3_eV_of_the_conduction_band_bottom_percent": {"Cl 3p": 5, "Ag 4d": 1, "the rest": 94}, "shares_of_the_highest_filled_state_percent": {"Ag 4d": 48, "Cl 3p": 47, "the rest": 6}, "shares_of_the_lowest_empty_state_percent": {"Cl 3p": 3, "Ag 4d": 1, "the rest": 96}}, "structure": {"cell": {"a": 8.131, "b": 13.894, "c": 7.906, "beta": 109.12}, "sites": [["Cs", "4g", 0, 0.1704, 0], ["Rb", "2c", 0, 0, 0.5], ["Rb", "4h", 0, 0.3341, 0.5], ["Ag", "2b", 0, 0.5, 0], ["Cl", "4i", 0.3148, 0, 0.201], ["Cl", "8j", 0.2481, 0.1595, 0.7336]], "relaxed_in": "r²SCAN+rVV10", "starting_structure": "a calculated one from the Alexandria database"}, "ground_state": {"method": "r²SCAN+rVV10", "program": "our DFT code", "energy_above_hull_meV_per_atom": 72, "magnetic_order": "none"}, "notes_on_the_results": {"notes": ["The highest energy at which Cs 5p holds most of the states is −6.74 eV, and the next band begins 3.25 eV above that. The highest energy at which Rb 4p holds most of the states is −9.24 eV, and the next band begins 2.20 eV above that.", "The rest of the states lies in shells that aren't named, such as most elements' outer s, or in no orbital, as between the atoms. At the conduction-band bottom it is so large that the named shells are a poor description. Most metals' empty p shells aren't projected on, so their neighbours' counts and shares take in part of that weight."]}, "run_times": {"this_property": ["Our DFT code, r²SCAN+rVV10 single point with density of states (12 atoms, 4×4×4 k-mesh, 648-point k-mesh for the density of states): 53 s on 16 vCPUs (Intel Xeon)."]}}